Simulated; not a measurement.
{"formula": "MnRh2Pt3", "space_group": "C2/c", "property": "magnetic ground state among collinear orders", "method": {"name": "r²SCAN", "program": "dft", "known_error": "On metals of V to Ni other than oxides and halides in our tests, it told rightly whether a magnet has a net moment or is an antiferromagnet in 82 of 96, made strong magnets' net moments 14% too large on average, and gave moments to 13 of 22 that have no magnetic order. Its competing phases and elements may have used any of our builds. Put on one zero, their energies agreed within 0.13 meV per atom in nine of ten, but about one magnetic run in fifty ended in another state."}, "notes": ["The moments are spins alone, and a site's is that within a sphere whose radius is about 0.4 of its atom's shortest bond.", "A label such as Pt1 counts that element's sites, in the structure's order.", "The values with spin–orbit coupling rest on a further run, with no atom moved and the spins started along c. All the others leave it out.", "Plain r²SCAN's moments in the antiferromagnetic metals that we tested were about right where the measured ones are large, but 1 to 2 μB too high where those are about 2 μB or less. Plain r²SCAN also gives moments, small or large, to many metals that have no magnetic order."], "caution": "Some of these results are doubtful; see the notes after them.", "structure": {"cell": {"a": 13.436, "b": 5.464, "c": 4.761, "beta": 90.5}, "sites": [["Mn", "4e", 0, 0.1325, 0.25], ["Rh", "8f", 0.166, 0.379, 0.0787], ["Pt", "4e", 0, 0.6328, 0.25], ["Pt", "8f", 0.1641, 0.1241, 0.5837]], "relaxed_in": "r²SCAN", "starting_structure": "a calculated one from the Alexandria database"}, "values": {"magnetic_order": "antiferromagnetic", "kind_of_order_is_decided_in_this_method": true, "net_moment_μB_per_formula_unit": 0.0, "site_moments_μB": {"Mn": [4.0, -4.0], "Rh": [0.12, -0.12, 0.04, -0.04], "Pt1": [0.04, -0.04]}, "with_spin_orbit": {"sizes_of_spin_moments_μB": {"Mn": 3.98}}, "without_it_on_the_same_k_points": {"sizes_of_spin_moments_μB": {"Mn": 4.0}}, "list_of_orders": [{"order": "the ground state's order (spins opposed in all of the Mn–Mn pairs at 2.83 Å, none at 4.62 Å, half at 7.21 Å and 7/10 at 7.25 Å)", "energy_meV_per_magnetic_atom": -96}, {"order": "spins opposed in all of the Mn–Mn pairs at 2.83 Å, all at 4.62 Å, none at 7.21 Å and 2/5 at 7.25 Å", "energy_meV_per_magnetic_atom": -86}, {"order": "spins opposed in half of the Mn–Mn pairs at 2.83 Å, half at 4.62 Å, none at 7.21 Å and 2/5 at 7.25 Å", "energy_meV_per_magnetic_atom": -86}, {"order": "spins opposed in all of the Mn–Mn pairs at 2.83 Å, all at 4.62 Å, all at 7.21 Å and 1/5 at 7.25 Å", "energy_meV_per_magnetic_atom": -78}, {"order": "parallel spins", "energy_meV_per_magnetic_atom": 0}]}, "ground_state": {"method": "r²SCAN", "program": "dft", "energy_above_hull_meV_per_atom": 60}, "notes_on_the_results": {"notes": ["By their coarse meshes of k-points, the list's energies can be several meV off.", "Spins are opposed in all of the Mn–Mn pairs at 2.79 Å. The spins form (110) layers 1.3 to 3.7 Å apart, two up and two down.", "This is the lowest state found from ten collinear starts. The list's distances and energies, per Mn, are from rougher runs with fewer k-points, on the structure relaxed from parallel spins. With the two compared states relaxed and with the full k-points, this state lies 102 meV per Mn below parallel spins. The list leaves out further states, from −76 up."]}}